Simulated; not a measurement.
{"formula": "CuSc5Te8", "space_group": "F-43m", "property": "large polarons", "method": {"name": "r²SCAN+rVV10, by Fröhlich's model and Feynman's solution of it, from the band masses, the Born charges and the vibrations at Γ, with the response to a field in r²SCAN", "program": "dft", "known_error": "In our tests on six simple semiconductors and halides, the electrons' coupling lay within 20% of the value that follows from measurements in five (listed by Devreese, arXiv:cond-mat/0004497) and was half of it in CuCl (whose measured phonon we took from memory), and holes, edges of d or f bands and compounds of Pb, Bi or Po weren't tested."}, "notes": ["Spin–orbit coupling is left out. Where an edge is made of the levels of Te, other than s levels, it can change that carrier's mass severalfold, and the other values change with the mass.", "Masses are in electron masses, at the polar phonons' energy from each band edge, and α is the Fröhlich coupling. The model leaves out short-range forces, which can trap a carrier whatever its α.", "The remaining notes are on the crystal's structure and ground state.", "r²SCAN+rVV10 puts Cu's and Ag's filled d levels too high, so such a compound's gap is typically 0.6 to 1.1 eV too narrow, and can close.", "With spin–orbit coupling a gap in r²SCAN+rVV10 is usually too narrow, so it needn't be nearer the real one than the gap without."], "caution": "Some of these results are doubtful; see the notes after them.", "structure": {"cell": {"a": 11.921}, "sites": [["Cu", "4a", 0, 0, 0], ["Sc", "4c", 0.25, 0.25, 0.25], ["Sc", "16e", 0.6316, 0.6316, 0.6316], ["Te", "16e", 0.3836, 0.3836, 0.3836], ["Te", "16e", 0.8739, 0.8739, 0.8739]], "relaxed_in": "r²SCAN+rVV10", "starting_structure": "a calculated one from the Alexandria database"}, "values": {"electron_frohlich_coupling": 0.597, "electron_polaron_binding_meV": 17, "electron_polaron_mass_m_e": 0.58, "hole_frohlich_coupling": 0.752, "hole_polaron_binding_meV": 22, "hole_polaron_mass_m_e": 1.1, "mean_longitudinal_polar_phonon_meV": 29}, "ground_state": {"method": "r²SCAN+rVV10", "program": "dft", "energy_above_hull_meV_per_atom": 70, "magnetic_order": "none"}, "notes_on_the_results": {"notes": ["ε∞ is 9.99 and ε₀ is 16.0, and 1/ε∞ − 1/ε₀, as a mean over directions, is 0.0374. The longitudinal polar modes that screen most lie between 25 and 32 meV.", "Electrons, at Γ: the conductivity mass is 0.52, and α uses ⟨√m⟩² = 0.52. Summed over the polar modes, α is 0.60, and with a mean phonon of 29 meV the length √(ħ/2mω) is 16.0 Å. The polaron is bound by 17.2 meV, and its mass is 0.58.", "Holes, at Γ: the conductivity mass is 1.0, and α uses ⟨√m⟩² = 0.83, over 3 bands. Summed over the polar modes, α is 0.75, and with a mean phonon of 29 meV the length √(ħ/2mω) is 12.7 Å. The polaron is bound by 21.7 meV, and its mass is 1.1. By direction and band, the masses run from about 0.23 to 1.9 or more, so one mass stands for them only roughly.", "With so narrow a calculated gap, ε∞ and a light band's mass can be far off, and the polarons' values with them."]}, "run_times": {"this_property": ["r²SCAN+rVV10 finite-difference Γ-point phonons with their ground state (14 atoms, 5×5×5 k-mesh): 2.3 min on 16 vCPUs (Intel Xeon).", "r²SCAN DFPT permittivity and Born charges with their ground state (14 atoms, 5×5×5 k-mesh, further k-points of its own for the field's response): 44 s on 16 vCPUs (AMD EPYC).", "r²SCAN+rVV10 single point with band energies (14 atoms, 4×4×4 k-mesh, bands at 49 k-points): 29 s on 16 vCPUs (Intel Xeon).", "Together these used 57 vCPU-minutes."]}}